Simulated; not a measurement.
{"formula": "Ba4NpN5", "space_group": "I4", "property": "spin–orbit splittings at the band edges", "method": {"name": "r²SCAN with spin–orbit coupling", "program": "dft", "known_error": "In our tests on 11 semiconductors with no atom heavier than tellurium, r²SCAN's split-off energies were typically 5% under the measured ones (in Carrier and Wei, arXiv:cond-mat/0403409), while its gaps are usually too narrow, and its spin splittings have had only one test against measurement (Sakano et al., arXiv:1205.3005)."}, "notes": ["The bands, and so the gap, were made self-consistent with spin–orbit coupling, with no atom moved.", "Coordinates of k are in the reciprocal axes of the conventional cell.", "The remaining notes are on the crystal's structure and ground state.", "With spin–orbit coupling a gap in r²SCAN is usually too narrow, so it needn't be nearer the real one than the gap without."], "caution": "Some of these results are doubtful; see the notes after them.", "structure": {"cell": {"a": 8.55, "c": 5.59}, "sites": [["Ba", "8c", 0.1035, 0.2949, 0], ["Np", "2a", 0, 0, 0.4851], ["N", "2a", 0, 0, 0.0971], ["N", "8c", 0.079, 0.2277, 0.5024]], "relaxed_in": "r²SCAN", "starting_structure": "a calculated one from the Alexandria database"}, "values": {"r²SCAN_gap_without_the_coupling_eV": 0.55, "r²SCAN_gap_with_the_coupling_eV": 0.42, "valence_top_at": "near k = (0.48, 0.44, 0)", "conduction_bottom_at": "near k = (1, 0, 0.27)", "valence_spin_splitting_meV": 6, "valence_spin_splitting_coefficient_α_eV_Å": 0.11, "conduction_spin_splitting_meV": 13}, "ground_state": {"method": "r²SCAN", "program": "dft", "energy_above_hull_meV_per_atom": 0, "magnetic_order": "none"}, "notes_on_the_results": {"notes": ["r²SCAN's gap with the coupling, 0.42 eV, is well under HSE06's with spin–orbit coupling, 1.46, which can make the spin splittings many times too large.", "Without the coupling, neither edge is a threefold level that lies clear of the other bands, so no split-off energy is given.", "Spins at the valence edge: the band's two branches lie 5.9 meV apart. The edge lies 0.044 Å⁻¹ from the zone-boundary point k = (0.5, 0.5, 0), where time reversal makes them meet, and 1.6 meV higher than the band there. Near that point they part by 2αk, with a linear coefficient α of 0.11 eV Å roughly along [1 −1 0] and 0.06 across it. The spins point towards the point or away from it, in a radial pattern, one way where k lies roughly along [1 −3 0] and the other way where it lies across that. Their component along any one axis makes up at most 70% of their squared length, with each direction of k weighted by its splitting squared. The points that are equivalent to it, or nearly, have other axes, and over them all the share is 43%. Rashba's pattern makes up 9% of the spins' squared length, with the same weights.", "Spins at the conduction edge: the band's two branches lie 13 meV apart, with their spins along [0 0 1]. The edge is a valley away from the k-points at which time reversal makes them meet, so it has no linear coefficient. Of such points the band comes nearest to the edge at the zone-boundary point k = (1, 0, 0), 38 meV higher, near which its branches part by 2αk, with α of 0.12 eV Å across [0 0 1] and next to nothing along it.", "The remaining notes are on the crystal's structure and ground state.", "At its size, the gap in r²SCAN is typically 20 to 40% too narrow, by our tests, and can be under half the real one."]}, "run_times": {"this_property": ["r²SCAN+SOC single point with band energies (10 atoms, 96 k-points, with a search for the band edges over many further k-points): 93 s on 16 vCPUs (Intel Xeon)."]}}